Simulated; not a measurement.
{"formula": "CuAl2CrTi2S8", "space_group": "Cm", "property": "electric field gradients and quadrupole couplings", "method": {"name": "r²SCAN", "program": "dft", "known_error": "In our tests on 74 crystals, none a known magnet or with a U, 83 quadrupole couplings lay typically 10% from the measured ones, but small ones can be far off, and in four salts with nearly degenerate d orbitals Fe's Mössbauer splittings were mostly 1.6 to 3 times too large."}, "notes": ["The gradients are for atoms at rest. Vzz is the tensor's principal value of largest size. A coupling is the size of eQVzz/h, for the isotope's tabulated quadrupole moment Q (Stone, IAEA, INDC(NDS)-0833, 2021). A site's number counts its element's sites in the structure's order.", "The remaining notes are on the crystal's structure and ground state.", "r²SCAN can give a metal moments that are too large, or that the real one lacks, and can choose the wrong order."], "caution": "The crystal's structure or ground state is in some doubt; see the notes after the results.", "values": {"sites": {"Cu": {"Vzz_1e21_V_per_m2": 1.52, "asymmetry": 0.44, "Vzz_axis": "at 42° to its shortest bond (to S)", "isotope": "63Cu", "quadrupole_coupling_size_MHz": 8.08, "highest_NQR_line_MHz": 4.17}, "Al1": {"Vzz_1e21_V_per_m2": 0.65, "asymmetry": 0.78, "isotope": "27Al", "quadrupole_coupling_size_MHz": 2.32, "highest_NQR_line_MHz": 0.636}, "Al2": {"Vzz_1e21_V_per_m2": -0.41, "asymmetry": 0.31, "isotope": "27Al", "quadrupole_coupling_size_MHz": 1.47, "highest_NQR_line_MHz": 0.432}, "Cr": {"Vzz_1e21_V_per_m2": -1.26, "asymmetry": 0.18, "isotope": "53Cr", "quadrupole_coupling_size_MHz": 4.58, "highest_NQR_line_MHz": 2.3}, "Ti": {"Vzz_1e21_V_per_m2": 2.47, "asymmetry": 0.6, "isotope": "49Ti", "quadrupole_coupling_size_MHz": 14.8, "highest_NQR_line_MHz": 3.04}, "S1": {"Vzz_1e21_V_per_m2": 5.79, "asymmetry": 0.5, "isotope": "33S", "quadrupole_coupling_size_MHz": 9.71, "highest_NQR_line_MHz": 5.05}, "S2": {"Vzz_1e21_V_per_m2": 5.96, "asymmetry": 0.54, "isotope": "33S", "quadrupole_coupling_size_MHz": 10.0, "highest_NQR_line_MHz": 5.24}, "S3": {"Vzz_1e21_V_per_m2": 2.49, "asymmetry": 0.68, "isotope": "33S", "quadrupole_coupling_size_MHz": 4.18, "highest_NQR_line_MHz": 2.24}, "S4": {"Vzz_1e21_V_per_m2": 4.08, "asymmetry": 0.48, "isotope": "33S", "quadrupole_coupling_size_MHz": 6.84, "highest_NQR_line_MHz": 3.55}, "S5": {"Vzz_1e21_V_per_m2": 5.03, "asymmetry": 0.74, "isotope": "33S", "quadrupole_coupling_size_MHz": 8.45, "highest_NQR_line_MHz": 4.59}, "S6": {"Vzz_1e21_V_per_m2": -3.72, "asymmetry": 0.66, "isotope": "33S", "quadrupole_coupling_size_MHz": 6.25, "highest_NQR_line_MHz": 3.34}}}, "structure": {"cell": {"a": 12.232, "b": 6.979, "c": 7.165, "beta": 124.82}, "sites": [["Cu", "2a", 0, 0, 0], ["Al", "2a", 0.2568, 0, 0.7612], ["Al", "2a", 0.6233, 0, 0.8801], ["Cr", "2a", 0.6273, 0, 0.3699], ["Ti", "4b", 0.3657, 0.2808, 0.3686], ["S", "2a", 0.3811, 0, 0.6169], ["S", "2a", 0.3822, 0, 0.1485], ["S", "2a", 0.8608, 0, 0.1102], ["S", "2a", 0.8636, 0, 0.6192], ["S", "4b", 0.1174, 0.2619, 0.6189], ["S", "4b", 0.1265, 0.2668, 0.1263]], "relaxed_in": "r²SCAN", "starting_structure": "a calculated one from the Materials Project"}, "ground_state": {"method": "r²SCAN", "program": "dft", "energy_above_hull_meV_per_atom": 28, "magnetic_order": "antiferromagnetic"}, "notes_on_the_results": {"notes": ["By Löwdin's projections, Cu's d orbitals hold 9.75 electrons, and dxy + dx²−y² − (dxz + dyz)/2 − dz² is +0.01, with z along the axis of Vzz. These counts move charge from anions to cations, so they compare only between sites with like neighbours, and to about 0.03 electron. A positive imbalance makes Vzz more positive, but uneven p orbitals, which aren't counted, often outweigh it.", "At Al1, Al2, Cr, Ti, S1, S2, S3, S4, S5 and S6, a coarser mesh of k-points may change the gradient by up to a quarter, or by 0.04 × 10²¹ V/m² where it is small.", "The gradients are those of the magnetic state, whose order, uneven filling of the orbitals or slight distortion can give a site a gradient or an asymmetry that the structure's symmetry forbids. Where it makes a site's atoms differ, the largest is given. Vzz runs from +2.39 to +2.47 at Ti. An NQR line leaves out the hyperfine field of that order, which would split it.", "The remaining notes are on the crystal's structure and ground state.", "The ground state's bands, in r²SCAN, touch or overlap only slightly, and that functional can close a real gap."]}, "run_times": {"this_property": ["r²SCAN single point with electric field gradients, 2 runs (28 atoms, spin-polarised): 3.5 min (96 k-points) and 7.5 min (216 k-points) on 16 vCPUs (AMD EPYC).", "r²SCAN single point (28 atoms, 192 k-points, spin-polarised): 8.0 min on 16 vCPUs (AMD EPYC).", "Together these used 5.1 vCPU-hours."]}}